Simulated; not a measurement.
{"formula": "Mg3ZnO4", "space_group": "Cm", "property": "point defect", "of": {"defect": "Li on Zn's site"}, "method": {"name": "r²SCAN supercell at one k-point, searched from several starting structures in PBEsol, corrected for its size, and set against HSE06's band edges", "program": "VASP 6.6.1, with our DFT code for the band edges and the permittivity, and pydefect 0.10.1 for the correction", "known_error": "Twenty-four acceptors' levels were 0.26 eV from measured ones on average, and mostly too deep, and localised holes were up to 0.8 eV too deep; formation energies were 0.5 eV off for Schottky and Frenkel pairs, nearly all in halides, and a like calculation of neutral oxygen vacancies was 0.8 eV off."}, "notes": ["Charges from +1 to −1 were calculated, in a supercell of 72 atoms whose images lie 9.8 Å apart. There, at one mean-value k-point, away from Γ, VASP relaxed eight defect structures with PBEsol, and then, with r²SCAN, the best at each charge that the defect held. A relaxation stops, often at its first step in the second functional, once it is predicted to gain under 4 meV more in the first or 8 meV in the second, and that gain is counted. One that runs out of steps may have up to 50 meV left. The size correction (after Kumagai and Oba) uses a static permittivity of 5.9 to 7.2 by axis.", "The remaining notes are on the crystal's structure and ground state.", "The gap in r²SCAN is typically 20 to 30% too narrow, by our tests."], "caution": "Some of these results are doubtful; see the notes after them.", "values": {"host_band_gap_eV": 4.32, "stable_charges": [0, -1], "further_charges_may_be_stable": true, "transition_levels": [{"charges": "0/-1", "above_valence_band_eV": 1.53, "below_conduction_band_eV": 2.79, "kind": "hole localised at the defect"}], "formation_energy_with_fermi_level_at_valence_band_top_eV": {"0": 1.45, "-1": 2.98}, "formation_energy_with_fermi_level_in_mid_gap_eV": 0.82, "growth_for_these_energies": {"favours_the_defect": "most", "chemical_potentials_from_elements_at_0_K_eV": {"Li": -2.47, "Zn": -2.17}, "in_equilibrium_with": ["the phases into which the crystal would decompose, in its place", "O₂ gas at 1000 K and 1 bar", "solid MgO from the Materials Project", "solid Li₁₀Zn₄O₉ from the Materials Project"]}, "unpaired_electrons": {"0": 1, "-1": 0}, "capture_of_a_carrier": {"charge_before": 0, "captures": "electron", "zero_phonon_line_eV": 2.79, "relaxation_energy_eV": 1.07, "mean_phonon_energy_meV": 60, "huang_rhys_factor": 17.7, "classical_barrier_to_nonradiative_capture_eV": 0.7, "emission_peak_if_radiative_eV": 1.73, "emission_width_at_300_K_eV": 0.66}}, "structure": {"cell": {"a": 11.656, "b": 3.274, "c": 5.655, "beta": 119}, "sites": [["Mg", "2a", 0, 0, 0], ["Mg", "2a", 0.2488, 0, 0.915], ["Mg", "2a", 0.498, 0, 0.5028], ["Zn", "2a", 0.7461, 0, 0.4172], ["O", "2a", 0.0554, 0, 0.723], ["O", "2a", 0.3032, 0, 0.3046], ["O", "2a", 0.5503, 0, 0.2197], ["O", "2a", 0.8053, 0, 0.8086]], "relaxed_in": "r²SCAN", "starting_structure": "an ordered model of a disordered alloy, made by putting other elements into a structure from the Materials Project or the Crystallography Open Database and relaxing it with the learned potential PET-OMat"}, "ground_state": {"method": "r²SCAN", "program": "our DFT code", "energy_above_hull_meV_per_atom": 82, "magnetic_order": "none"}, "notes_on_the_results": {"notes": ["Aligned by the mean electrostatic potential, HSE06's valence-band top lies 0.88 eV below r²SCAN's, and its conduction-band bottom 0.25 eV above r²SCAN's, whose gap is 3.20 eV with the supercell's settings. Unless it is said below, a deep level stays put while those edges move, so its depth changes by that edge's shift.", "At the level (0/−1) the hole is localised on a single O (one with 1 Li and 3 Mg neighbours). Its energy is taken from the orbital that it empties, in the distorted cell with that orbital filled, since r²SCAN would spread it out, and moves with the valence-band top from r²SCAN to HSE06. It isn't known whether the defect can turn positive, since no starting structure put a second hole into the first one's distortion.", "At a charge of −1, it has 4 O at 1.99 to 2.04 Å, where Zn had 4 O at 1.99 Å. At a charge of 0 the defect has the localised hole. 79% of its orbital is on one O. The O's 3 bonds to Mg, of 1.92 Å, lengthen by 0.08 Å, and its bond to Li, of 2.04 Å, lengthens by 0.38 Å.", "These energies put the crystal 82 meV per atom above its competing phases of other formulas, so it is taken as level with them, which narrows the chemical potentials' range or fixes them.", "At a charge of 0 the defect can capture an electron from the conduction-band bottom, which frees 2.79 eV. The atoms then move, by 1.6 amu^½ Å in mass-weighted distance, and give 1.07 eV to phonons, so the emission peaks at 1.73 eV. Of that relaxation, 0.33 eV is the correction for the cell's size, mostly for the ions' polarisation beyond it. The motion and its forces are only those within the cell. By the forces that set off that motion, the phonons' mean energy is 60 meV, and so the Huang–Rhys factor is 18. That makes the band 0.60 eV wide at half its height in the cold, and 0.66 eV at 300 K. The two states' parabolas cross 0.70 eV up, which is the classical barrier to capture without light. Any error in HSE06's gap passes into these energies. Stiff modes rule the phonons' mean energy, so the Huang–Rhys factor is a lower bound. In our tests in GaN, this method's emission peaks were 0.15 to 0.9 eV too low.", "By this method a hole also traps itself in the perfect crystal, by 0.32 eV, so no more than the rest of its depth binds it to the defect.", "With the Fermi level at the valence-band top, the formation energy is 2.52 eV at a charge of +1. By these runs that charge is never stable, and in a larger cell the defect may not keep it.", "O₂ is taken as no richer than at 1000 K and 1 bar, and all else is at 0 K. With the Fermi level less than 1.34 eV below the conduction-band bottom its energy is below zero, so it would form until it had pushed the Fermi level back. No growth is in equilibrium with so unstable a crystal. Its own atoms' chemical potentials are on average 0.08 eV higher than those that are used, and one element's may be several times that, which would shift the formation energies, but not the levels.", "Only the nearest neighbours are listed, so longer bonds may be left out. HSE06 often makes so wide a gap too narrow, by a few tenths of an eV or, in the widest, by over 2 eV, so levels may lie further from one edge or both than is given, and one just inside the true gap may be missed. The edges' error also passes into the formation energies of charged states, and of those with a shallow or localised carrier.", "The remaining notes are on the crystal's structure and ground state.", "Another structure of this formula, one from the Materials Project in space group Pm-3m, lies 60 meV per atom below the crystal."]}, "run_times": {"this_property": ["Our DFT code, r²SCAN single point (8 atoms, 96 k-points): 5 s on 4 vCPUs (AMD EPYC).", "Our DFT code, HSE06 single point (8 atoms, 48 k-points): 14 s on 16 vCPUs (AMD EPYC).", "Our DFT code, r²SCAN single point with band energies (8 atoms, 225 k-points, bands at 4 k-points): 7 s on 4 vCPUs (AMD EPYC).", "Our DFT code, r²SCAN DFPT Γ-point phonons, permittivity and Born charges with their ground state (8 atoms, 96 k-points, further k-points of its own for the field's response): 18 s on 16 vCPUs (Intel Xeon).", "pydefect, finite-size charge corrections, 14 runs: 2 to 3 s each on 4 vCPUs, summing to 31 s.", "Its runs, timed or not, include those on the perfect crystal, and any on an element, but not those behind its hull of competing phases."]}}